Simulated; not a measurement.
{"material": "amorphous SiO₂/largely crystalline HfO₂ with an oxide layer of 50% Dy and 50% Ra, at 3.6×10¹⁴ cations/cm²", "family": "thinner and thicker dipole layers between amorphous silica and largely crystalline hafnia", "design": {"dopant": "Ra", "codopant": "Dy", "share": 50, "cations": 4}, "added_cations_1e14_per_cm2": {"Dy": 1.81, "Ra": 1.81}, "method": "Learned potentials made this structure. NEP89 quenched the two films, and PET-MAD relaxed them, and then, with every mass set to 25 u, melted the middle of the stack at 5000 K, held it at 3200 K for 4.5 ps, cooled it to 1400 K in 9 ps and then to 100 K, and relaxed it. r²SCAN in our DFT code at 500 eV (PAW, Γ point, dipole correction) then relaxed it for up to 12 steps, towards 0.12 eV/Å. Atoms tagged 0 stayed where the potentials put them, and those tagged 2 moved as one body. The undoped stacks' and crystalline oxides' values were calculated beforehand in our DFT code, with the same PAW files. A threshold shift is the vacuum step of a blank, which is the same stack with a layer of HfO₂, less this stack's. The learned potential is poor for open 4f shells, so it melted Y in place of Dy, and only the DFT relaxation tells the two apart. There Dy is trivalent, with its 4f electrons held in the core, so their levels are left out of the gap. The blank's layer has as many cations as this one. What HSE06 adds to the blank is taken from a blank with eight. No cell was tested for whether bonds still join the silica to the hafnia.", "check_against_measurements": "At this dose the method failed its check. With La, Al and Y, mean shifts from the blank were 0.165 V off, where predicting no shift gives 0.166, though the three came out in the measured order. From the stack with no layer, which wasn't the check's zero, they were 0.05 V off. The measured values were interpolated or scaled from other doses, and the other elements and quantities are unchecked at this one. Measured with Dy alone, in other stacks: about −0.25 V from a 1 nm cap, of which an unknown share reached the interface (Van Elshocht et al., Journal of Vacuum Science and Technology B 27, 209, 2009). No measured shift was compared for Ra.", "limits": "There is no silicon channel, gate metal or fixed charge, and the layer was put at the interface by hand. The potentials have no explicit long-range electrostatics. PET-MAD's energies favour large dipoles more than r²SCAN's do, so it probably exaggerates differences between layers. The slab's free faces can set its gap. The melt's height is fixed by an assumed volume for each oxide, which the added thickness mostly repeats.", "note": "This is one small glass. Its step scatters from glass to glass by 0.6 to 1.2 V, depending on the layer, so only the mean of many is a prediction. A state's shares are as our DFT code divides it among the atoms, and another division would give other shares.", "caution": "Some of these results are doubtful; see the notes after them.", "zero_of_the_shifts": "The blank only adds HfO₂ to HfO₂, which should shift nothing, yet its vacuum step lies 0.21 ± 0.05 V from that of the stack with no layer, for an unknown cause. So the zero of these shifts is unsure by about that much, and those from the blank were mostly more negative than the measured ones.", "threshold_shift_of_all_cells_V": {"mean": -0.518, "standard_error": 0.079, "cells": 128, "mean_from_the_stack_with_no_layer": -0.305}, "r2SCAN": {"vacuum_step_hafnia_less_silica_eV": -1.715, "slab_gap_eV": 4.047, "highest_filled_state_shares": {"O": 0.94, "Si": 0.0, "Hf": 0.05, "Dy": 0.0, "Ra": 0.0}, "lowest_empty_state_shares": {"O": 0.42, "Si": 0.0, "Hf": 0.56, "Dy": 0.01, "Ra": 0.01}, "threshold_shift_V": 1.39, "largest_force_left_eV_per_angstrom": 0.047, "dopants": {"Dy": {"effective_coordination_number": 5.79, "oxygen_bond_angstrom": 2.304, "share_of_its_oxygens_on_Si": 0.38, "share_of_its_oxygens_on_Hf": 0.85}, "Ra": {"effective_coordination_number": 7.3, "oxygen_bond_angstrom": 2.903, "share_of_its_oxygens_on_Si": 0.0, "share_of_its_oxygens_on_Hf": 1.0}}, "Si_O_Si_bridges": 43, "oxygens_on_one_Si": 10, "O_O_bonds": 0}, "structure_from_the_learned_potentials": {"cell_angstrom": [10.5, 10.5, 28.0], "elements": "O Si O O O O Si O O O Si O O O Si O O Si O Si O Si O O O Si O Si Si O Si Si O O O O Si O O O O O Si O O O O O Si Si Si Si O O O O O O O O Si O O Si Si Si O O Si O Si O Hf O O O Hf Hf Hf O O O Hf Hf O O O Hf Hf O O Hf O O O O Hf O O Hf Hf Hf O O O O O O Hf O Hf O O O O O Hf O Hf Hf O Hf O Hf O O O O O O Hf O Hf O O O O O Hf Hf O O O O O O O O Dy Dy O Ra Ra", "tags": "101011110110010110111010100010111101110000100001001010100100000101101100222222211122122112121111122112221122211121212121212121212211221212111211111111111", "positions_angstrom": [[5.038, 3.218, 11.328], [9.276, 6.598, 8.72], [1.209, 10.198, 9.913], [2.996, 5.014, 5.003], [0.427, 4.669, 11.126], [6.619, 9.803, 10.191], [7.819, 5.649, 11.464], [0.172, 10.359, 12.279], [1.563, 6.036, 6.734], [8.457, 6.321, 10.121], [0.13, 0.526, 10.816], [9.256, 2.443, 7.287], [2.486, 1.594, 8.727], [7.15, 1.586, 11.211], [8.118, 1.306, 7.176], [9.167, 0.304, 10.161], [3.863, 5.601, 11.898], [5.619, 5.34, 8.274], [3.337, 0.768, 11.09], [2.7, 0.304, 9.692], [6.474, 6.057, 12.313], [3.418, 9.474, 7.257], [0.877, 6.801, 12.832], [8.483, 7.932, 8.201], [5.286, 10.328, 12.514], [4.455, 5.193, 5.706], [5.246, 6.572, 5.343], [1.819, 4.564, 6.07], [6.588, 2.974, 11.752], [4.248, 5.209, 7.364], [3.684, 0.157, 12.573], [1.11, 3.516, 10.149], [7.331, 7.807, 14.855], [9.003, 5.909, 12.567], [0.328, 7.123, 8.666], [5.082, 7.972, 11.454], [8.0, 8.982, 13.873], [2.707, 3.877, 10.251], [0.644, 3.569, 8.574], [4.739, 2.2, 7.42], [10.146, 8.079, 6.292], [4.772, 8.794, 6.681], [6.071, 9.244, 11.609], [6.522, 4.073, 7.755], [7.016, 1.912, 6.142], [3.622, 9.763, 8.86], [6.17, 6.789, 7.802], [6.675, 2.988, 13.35], [5.922, 2.996, 6.664], [5.887, 7.631, 6.428], [7.583, 0.604, 10.024], [8.675, 8.676, 6.776], [2.841, 9.274, 12.681], [8.685, 10.321, 6.825], [0.588, 2.108, 10.792], [0.257, 4.085, 5.967], [2.465, 3.141, 6.591], [7.428, 8.786, 12.391], [2.119, 8.528, 7.11], [7.323, 1.287, 8.591], [10.026, 3.853, 7.421], [3.101, 0.407, 6.524], [5.366, 3.873, 5.404], [4.94, 6.693, 12.45], [0.922, 7.451, 7.173], [0.104, 5.414, 12.521], [0.046, 4.5, 13.878], [9.201, 5.213, 7.821], [4.12, 4.438, 10.798], [5.124, 5.23, 9.776], [3.167, 1.871, 7.272], [7.318, 8.254, 5.938], [9.787, 2.556, 21.468], [8.432, 9.56, 22.928], [3.181, 6.056, 22.938], [8.432, 6.056, 22.93], [9.8, 6.055, 21.461], [7.13, 4.303, 22.567], [9.799, 9.557, 21.459], [1.506, 9.383, 15.068], [2.972, 0.611, 16.992], [1.896, 8.5, 17.781], [1.885, 7.806, 22.568], [7.137, 7.806, 22.559], [10.182, 4.938, 16.666], [8.373, 0.82, 20.978], [5.982, 2.558, 22.996], [3.088, 9.284, 16.193], [0.641, 6.52, 17.461], [3.123, 4.298, 20.987], [5.126, 9.732, 15.848], [1.877, 0.808, 22.575], [3.29, 4.303, 16.966], [4.085, 9.571, 19.269], [9.672, 9.518, 19.345], [8.012, 4.632, 15.211], [6.16, 8.016, 16.488], [0.729, 2.556, 22.997], [5.652, 4.304, 21.183], [9.785, 3.403, 15.474], [2.915, 4.208, 18.885], [4.547, 6.056, 21.465], [0.404, 4.304, 21.185], [5.992, 6.061, 22.988], [4.15, 7.599, 16.938], [5.716, 5.709, 16.115], [3.136, 7.808, 20.983], [5.651, 0.81, 21.183], [4.535, 2.558, 21.474], [1.935, 6.017, 18.91], [3.308, 1.053, 18.935], [9.574, 7.697, 16.932], [5.993, 9.555, 22.989], [0.87, 2.31, 15.701], [5.662, 7.808, 21.171], [1.895, 2.456, 18.876], [7.13, 0.809, 22.566], [7.399, 9.662, 17.154], [4.547, 9.558, 21.467], [6.819, 0.667, 15.973], [3.173, 2.559, 22.956], [3.351, 7.64, 18.919], [8.374, 4.297, 20.979], [6.115, 3.933, 14.964], [0.74, 6.06, 22.992], [9.666, 6.312, 19.212], [3.181, 9.559, 22.939], [4.47, 2.629, 19.268], [0.403, 0.81, 21.184], [3.122, 0.82, 20.988], [8.63, 7.959, 18.804], [4.132, 4.189, 14.48], [1.879, 4.303, 22.574], [8.424, 2.558, 22.947], [7.694, 10.467, 14.384], [0.414, 7.807, 21.175], [6.835, 7.257, 18.204], [8.387, 7.808, 20.974], [3.717, 5.848, 15.537], [1.008, 8.815, 13.215], [1.835, 6.536, 15.839], [0.739, 9.554, 22.99], [7.594, 4.092, 11.113], [9.542, 8.531, 14.018], [4.476, 6.995, 13.977], [8.43, 1.982, 16.223], [3.383, 1.12, 13.815], [4.432, 5.901, 19.334], [9.186, 6.454, 14.943], [3.05, 2.422, 15.443], [5.594, 2.347, 16.072], [6.857, 4.634, 18.507], [10.287, 0.109, 17.024]]}, "structure_after_r2SCAN": {"cell_angstrom": [10.5, 10.5, 28.0], "elements": "O Si O O O O Si O O O Si O O O Si O O Si O Si O Si O O O Si O Si Si O Si Si O O O O Si O O O O O Si O O O O O Si Si Si Si O O O O O O O O Si O O Si Si Si O O Si O Si O Hf O O O Hf Hf Hf O O O Hf Hf O O O Hf Hf O O Hf O O O O Hf O O Hf Hf Hf O O O O O O Hf O Hf O O O O O Hf O Hf Hf O Hf O Hf O O O O O O Hf O Hf O O O O O Hf Hf O O O O O O O O Dy Dy O Ra Ra", "tags": "101011110110010110111010100010111101110000100001001010100100000101101100222222211122122112121111122112221122211121212121212121212211221212111211111111111", "positions_angstrom": [[5.15, 3.222, 11.37], [9.276, 6.598, 8.72], [1.289, 10.199, 9.979], [2.996, 5.014, 5.003], [0.518, 4.674, 11.059], [6.805, 9.725, 10.155], [7.935, 5.596, 11.465], [0.269, 10.385, 12.325], [1.563, 6.036, 6.734], [8.508, 6.347, 10.141], [0.207, 0.542, 10.857], [9.256, 2.443, 7.287], [2.486, 1.594, 8.727], [7.2, 1.544, 11.194], [8.118, 1.306, 7.176], [9.264, 0.358, 10.146], [3.957, 5.571, 11.925], [5.619, 5.34, 8.274], [3.494, 0.826, 11.051], [2.759, 0.325, 9.71], [6.595, 5.945, 12.344], [3.418, 9.474, 7.257], [1.004, 6.772, 12.78], [8.483, 7.932, 8.201], [5.454, 10.224, 12.432], [4.455, 5.193, 5.706], [5.246, 6.572, 5.343], [1.819, 4.564, 6.07], [6.717, 2.964, 11.722], [4.248, 5.209, 7.364], [3.865, 0.09, 12.474], [1.192, 3.497, 10.12], [7.625, 7.695, 14.827], [9.132, 5.823, 12.558], [0.328, 7.123, 8.666], [5.291, 7.865, 11.39], [8.235, 8.893, 13.844], [2.795, 3.841, 10.245], [0.644, 3.569, 8.574], [4.739, 2.2, 7.42], [10.146, 8.079, 6.292], [4.772, 8.794, 6.681], [6.271, 9.14, 11.565], [6.522, 4.073, 7.755], [7.016, 1.912, 6.142], [3.622, 9.763, 8.86], [6.17, 6.789, 7.802], [6.942, 2.998, 13.306], [5.922, 2.996, 6.664], [5.887, 7.631, 6.428], [7.669, 0.59, 10.006], [8.675, 8.676, 6.776], [2.983, 9.227, 12.433], [8.685, 10.321, 6.825], [0.686, 2.116, 10.82], [0.257, 4.085, 5.967], [2.465, 3.141, 6.591], [7.62, 8.697, 12.372], [2.119, 8.528, 7.11], [7.323, 1.287, 8.591], [10.026, 3.853, 7.421], [3.101, 0.407, 6.524], [5.366, 3.873, 5.404], [5.086, 6.638, 12.435], [0.922, 7.451, 7.173], [0.246, 5.379, 12.474], [0.254, 4.468, 13.83], [9.201, 5.213, 7.821], [4.199, 4.408, 10.821], [5.162, 5.217, 9.779], [3.167, 1.871, 7.272], [7.318, 8.254, 5.938], [10.189, 2.555, 21.397], [8.834, 9.558, 22.858], [3.584, 6.054, 22.867], [8.834, 6.054, 22.859], [10.202, 6.053, 21.39], [7.532, 4.302, 22.496], [10.202, 9.556, 21.388], [1.881, 9.261, 14.936], [3.29, 0.565, 16.922], [2.24, 8.47, 17.7], [2.287, 7.804, 22.497], [7.539, 7.805, 22.488], [10.512, 4.855, 16.666], [8.776, 0.818, 20.907], [6.384, 2.556, 22.925], [3.443, 9.239, 16.104], [0.954, 6.454, 17.445], [3.526, 4.297, 20.916], [5.489, 9.656, 15.865], [2.279, 0.806, 22.504], [3.59, 4.236, 16.895], [4.455, 9.552, 19.202], [10.057, 9.498, 19.28], [8.314, 4.578, 15.272], [6.476, 7.888, 16.475], [1.132, 2.555, 22.927], [6.055, 4.302, 21.112], [10.088, 3.337, 15.455], [3.315, 4.197, 18.824], [4.95, 6.055, 21.395], [0.806, 4.302, 21.114], [6.394, 6.06, 22.917], [4.452, 7.534, 16.877], [6.004, 5.687, 16.048], [3.538, 7.807, 20.913], [6.054, 0.809, 21.112], [4.937, 2.556, 21.404], [2.298, 5.982, 18.864], [3.68, 1.045, 18.858], [9.917, 7.64, 16.868], [6.395, 9.553, 22.918], [1.209, 2.288, 15.604], [6.064, 7.806, 21.101], [2.286, 2.448, 18.849], [7.532, 0.807, 22.496], [7.774, 9.554, 17.165], [4.949, 9.556, 21.396], [7.171, 0.58, 16.003], [3.575, 2.558, 22.885], [3.686, 7.617, 18.848], [8.776, 4.296, 20.908], [6.427, 3.894, 14.953], [1.142, 6.058, 22.921], [10.032, 6.324, 19.163], [3.583, 9.558, 22.869], [4.87, 2.607, 19.188], [0.806, 0.809, 21.113], [3.524, 0.818, 20.918], [8.964, 7.976, 18.723], [4.445, 4.132, 14.44], [2.281, 4.302, 22.503], [8.826, 2.556, 22.876], [7.931, 10.379, 14.365], [0.816, 7.805, 21.104], [7.191, 7.16, 18.167], [8.789, 7.807, 20.903], [3.99, 5.786, 15.496], [1.205, 8.789, 13.126], [2.102, 6.437, 15.79], [1.142, 9.552, 22.92], [7.711, 4.059, 11.022], [9.787, 8.483, 13.987], [4.652, 7.014, 13.951], [8.792, 1.884, 16.203], [3.612, 0.958, 13.799], [4.795, 5.888, 19.265], [9.527, 6.393, 14.932], [3.367, 2.352, 15.385], [5.959, 2.287, 16.051], [7.265, 4.526, 18.468], [10.698, -0.031, 16.843]]}, "notes_on_the_results": {"known_limit": "Where our DFT code holds a lanthanide's 4f shell in the core, it uses pslibrary's PAW files with an added f projector. That projector was set by agreement with VASP, so a repeat in VASP isn't wholly independent. "}, "run_times": ["melt and quench of 2 cells with the learned potential PET-MAD, 64 runs (153 atoms): 2,595 to 5,361 s each on 4 vCPUs (AMD EPYC, Intel Xeon).", "r²SCAN relaxation in our DFT code, 128 runs (153 atoms): 208 to 2,687 s each on 16 vCPUs (AMD EPYC, Intel Xeon).", "HSE06 single point in our DFT code, 4 runs (153 atoms): 413 to 945 s each on 16 vCPUs (AMD EPYC, Intel Xeon)."]}